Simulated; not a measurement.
{"formula": "Li2CoCl4", "space_group": "P2/m", "property": "electronic permittivity and Born charges", "method": {"name": "HSE06 perturbation theory, with the ions held, on the structure from r²SCAN+U (U = 2.3 eV on Co), in its magnetic order", "program": "dft", "known_error": "In our tests of HSE06 on 15 magnetic insulators, beside four in which it gave no value or didn't finish, the electronic permittivity was typically 6% from the measured one, and no crystal's mean error was much over 10%, except in two compounds of Eu, whose values were 20 and 51% too high."}, "notes": ["The indices and the reflectance, at normal incidence, hold well below the gap and above the vibrations, and the polarisability is by Clausius and Mossotti's relation. A single permittivity is a mean over directions, and the single index and the reflectance follow from the mean electronic permittivity. The principal indices are listed lowest first, and the birefringence is their spread.", "Tensors have x along a and y in the plane of a and b, and a Born tensor is that of the atom at its site's listed position, with a row for each direction of the field. An element's sites are numbered in the structure's order.", "The structure's stability wasn't tested in HSE06.", "The remaining notes are on the crystal's structure and ground state.", "In our tests on five chlorides and bromides, the gap in r²SCAN with a U was up to 1.5 eV too narrow.", "r²SCAN+U can choose the wrong magnetic order, or give one to a crystal that really has none.", "With a U, an order of the d orbitals can distort a crystal far more than it really does."], "caution": "Some of these results are doubtful; see the notes after them.", "values": {"electronic_permittivity": 3.01, "refractive_index": 1.73, "principal_refractive_indices": [1.694, 1.733, 1.775], "birefringence": 0.081, "reflectance_below_the_gap": 0.072, "electronic_polarisability_Å3_per_formula_unit": 12.8, "electronic_permittivity_tensor": [[2.96, 0, -0.06], [0, 3.15, 0], [-0.06, 0, 2.91]], "born_charges_e": [{"site": "Li1", "mean": 1.19, "tensor": [[1.47, 0, 0.12], [0, 1.19, 0], [0.09, 0, 0.91]]}, {"site": "Li2", "mean": 1.19, "tensor": [[0.9, 0, -0.12], [0, 1.18, 0], [-0.09, 0, 1.48]]}, {"site": "Co", "mean": 1.95, "tensor": [[1.86, 0, -0.18], [0, 2.38, 0], [-0.18, 0, 1.63]]}, {"site": "Cl1", "mean": -1.06, "tensor": [[-0.98, 0, 0.04], [0, -1.28, 0], [0.05, 0, -0.91]]}, {"site": "Cl2", "mean": -1.11, "tensor": [[-1.13, 0, 0.05], [0, -1.1, 0], [0.04, 0, -1.1]]}]}, "structure": {"cell": {"a": 6.261, "b": 3.597, "c": 6.296, "beta": 109.55}, "sites": [["Li", "1a", 0, 0, 0], ["Li", "1g", 0.5, 0, 0.5], ["Co", "1e", 0.5, 0.5, 0], ["Cl", "2m", 0.2692, 0, 0.7669], ["Cl", "2n", 0.2608, 0.5, 0.2391]], "relaxed_in": "r²SCAN+U (U = 2.3 eV on Co)", "starting_structure": "a calculated one from the Materials Project"}, "ground_state": {"method": "r²SCAN+U", "program": "dft", "energy_above_hull_meV_per_atom": 0, "magnetic_order": "antiferromagnetic"}, "notes_on_the_results": {"notes": ["Those differ slightly, which adds to the error of any difference between the runs, and can by itself fail a check.", "The field's k-mesh was a little too coarse. So HSE06's response is corrected by half of the change that PBEsol+U shows from that mesh to a converged one, since HSE06's electronic permittivity changed by about that share in our tests. Uncorrected, the mean electronic permittivity is 2.98.", "The remaining notes are on the crystal's structure and ground state.", "The crystal's structure is within 0.1 Å of space group Cmmm.", "The crystal's relaxation began in space group Cmmm with 7 atoms in the primitive cell, and didn't keep that symmetry."]}, "run_times": {"this_property": ["HSE06 single point (14 atoms, 8 k-points, spin-polarised): 74 s on 16 vCPUs (AMD EPYC).", "HSE06 DFPT permittivity and Born charges with their ground state (14 atoms, 8 k-points, spin-polarised): 10 min on 16 vCPUs (AMD EPYC).", "PBEsol+U single point, 4 runs (14 atoms, spin-polarised): from 10 s to 15 s (both of those: 40 k-points) on 4 vCPUs (AMD EPYC), summing to 45 s.", "PBEsol+U single point (14 atoms, 144 k-points, spin-polarised): 10 s on 16 vCPUs (AMD EPYC).", "PBEsol+U search for the lowest filling of the orbitals, 2 runs (14 atoms, 8 k-points, spin-polarised, light settings): 5 to 31 s each on 4 vCPUs (AMD EPYC).", "PBEsol+U single point with band energies, 2 runs (14 atoms, 144 k-points, spin-polarised): 11 s (bands at 26 k-points) and 16 s (bands at 82 k-points) on 16 vCPUs (AMD EPYC).", "PBEsol+U DFPT permittivity and Born charges with their ground state (14 atoms, 8 k-points, spin-polarised): 74 s on 4 vCPUs (AMD EPYC).", "PBEsol+U DFPT permittivity and Born charges with their ground state (14 atoms, 60 k-points, further k-points of its own for the field's response, spin-polarised): 58 s on 16 vCPUs (AMD EPYC).", "Together these used 3.7 vCPU-hours."]}}